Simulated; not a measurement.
{"formula": "Zr3GaCN", "space_group": "P-3m1", "property": "orbital make-up of the electronic states", "method": {"name": "r²SCAN, with Löwdin's projections of the states", "program": "our DFT code", "known_error": "In our tests on 61 crystals, our DFT code and VASP agreed within 0.05 eV on a centre and 1 point on a share nine times in ten, but another choice of orbitals often changes a share by 10 to 60% of itself, and typically moves a centre by 0.1 eV, or by 0.3 for an early metal's d and 0.7 for a metal's p."}, "notes": ["Our DFT code projects the states on free atoms' orbitals, made orthogonal by Löwdin's method, and our own script averages over energy, so counts and shares are approximate.", "A shell's centre is the mean energy of the middle 80% of its filled states, over all its element's atoms, and its marks are the means around their 10% and 90% points. Its count includes its share of the bonds, so a formally empty shell has one too.", "What a shell has below the lowest energy that is counted, as in the 2s bands of N, O and F, is left out, so its count can be short.", "Energies are from the Fermi level, and states are counted down to −12 eV, or −17 for Ga 4s. A shell may have gaps between its marks, so its centre is a mean and needn't be a level. Weight in a distant band can pull a mark far out, and the centre too.", "Densities of states are of both spins, and are converged to about 5%, except beside narrow peaks and in dips. Those at the Fermi level are averaged over about 0.1 eV, so beside a steep edge they take in its tail.", "The rest of the states lies in shells that aren't named, such as most elements' outer s, or in no orbital, as between the atoms. Most metals' empty p shells aren't projected on, so their neighbours' counts and shares take in part of that weight."], "structure": {"cell": {"a": 3.305, "c": 19.32}, "sites": [["Zr", "1a", 0, 0, 0], ["Zr", "1b", 0, 0, 0.5], ["Zr", "2d", "1/3", "2/3", 0.1328], ["Zr", "2d", "1/3", "2/3", 0.365], ["Ga", "2c", 0, 0, 0.247], ["C", "2d", "1/3", "2/3", 0.5735], ["N", "2d", "1/3", "2/3", 0.9327]], "relaxed_in": "r²SCAN", "starting_structure": "a calculated one from the Open Quantum Materials Database"}, "values": {"filled_shells": {"Zr 4d": {"electrons_per_atom": 2.7, "centre_eV": -2.97, "lower_mark_eV": -6.9, "upper_mark_eV": -0.5}, "Ga 4s": {"electrons_per_atom": 1.2, "centre_eV": -5.91, "lower_mark_eV": -8.0, "upper_mark_eV": -3.1}, "Ga 4p": {"electrons_per_atom": 2.2, "centre_eV": -2.07, "lower_mark_eV": -6.1, "upper_mark_eV": -0.8}, "C 2p": {"electrons_per_atom": 3.3, "centre_eV": -3.02, "lower_mark_eV": -4.4, "upper_mark_eV": -1.9}, "N 2p": {"electrons_per_atom": 4.1, "centre_eV": -5.17, "lower_mark_eV": -6.4, "upper_mark_eV": -3.9}}, "states_at_the_fermi_level_per_eV_per_atom": 0.36, "mean_states_per_eV_per_atom_in_ranges_from_the_fermi_level": {"−1.5 to 0 eV": 0.44, "−0.3 to 0 eV": 0.41, "0 to 0.3 eV": 0.33, "0 to 1.5 eV": 0.35}, "shares_at_the_fermi_level_percent": {"Zr 4d": 78, "Ga 4p": 9, "N 2p": 7, "C 2p": 2, "Ga 4s": 1, "the rest": 4}, "states_at_the_fermi_level_per_eV_per_atom_of_its_element": {"Zr 4d": 0.57, "Ga 4s": 0.017, "Ga 4p": 0.19, "C 2p": 0.047, "N 2p": 0.14}}, "ground_state": {"method": "r²SCAN", "program": "our DFT code", "energy_above_hull_meV_per_atom": 74, "magnetic_order": "none"}, "notes_on_the_results": {"notes": ["Within 1.5 eV of the Fermi level the density of states, per eV and atom and averaged over about 0.1 eV, is highest (0.82) at −1.40 eV. It stays above half of that from −1.73 to −0.93 eV, which reaches beyond those 1.5 eV. Within 1.5 eV of the Fermi level it is lowest (0.25) at −0.45 eV."]}, "run_times": {"this_property": ["Our DFT code, r²SCAN single point with density of states (12 atoms, 432 k-points, 2,116-point k-mesh for the density of states): 25 s on 16 vCPUs (AMD EPYC)."]}}